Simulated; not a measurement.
{"formula": "SrZnPBr", "space_group": "R-3m", "property": "band gap", "method": {"name": "HSE06, without phonons or spin–orbit coupling, but for the values that name the coupling", "program": "dft", "known_error": "In our tests on 150 semiconductors to which it gave 1 to 4 eV, HSE06 missed the measured gap by 0.3 eV on average, and was up to about 1 eV too narrow in ionic ones."}, "notes": ["Coordinates of k are in the reciprocal axes of the conventional cell."], "structure": {"cell": {"a": 4.161, "c": 40.978}, "sites": [["Sr", "6c", 0, 0, 0.0855], ["Zn", "6c", 0, 0, 0.3112], ["P", "6c", 0, 0, 0.3718], ["Br", "6c", 0, 0, 0.2047]], "relaxed_in": "r²SCAN+rVV10", "starting_structure": "a calculated one from the Alexandria database"}, "values": {"band_gap_eV": 1.83, "gap_type": "direct", "valence_top_at": "Γ", "conduction_bottom_at": "Γ", "least_direct_gap_eV": 1.83, "band_gap_with_spin_orbit_eV": 1.82}, "ground_state": {"method": "r²SCAN+rVV10", "program": "dft", "energy_above_hull_meV_per_atom": 59, "band_gap_eV": 1.28, "magnetic_order": "none"}, "notes_on_the_results": {"notes": ["The conduction bands are as low at the zone-boundary point k = (0, 0, 1.5), to within 0.01 eV.", "The gap with spin–orbit coupling is HSE06's, less the 0.01 eV that the coupling takes from the gap in r²SCAN on this structure."]}, "run_times": {"this_property": ["HSE06 single point with band energies (8 atoms, 100 k-points, bands at 2 k-points): 37 s on 16 vCPUs (Intel Xeon).", "r²SCAN single point, 2 runs (8 atoms): 7 s (64 k-points) and 8 s (196 k-points) on 4 vCPUs (Intel Xeon).", "r²SCAN single point with band energies, 2 runs (8 atoms, 64 k-points): 5 s (bands at 8 k-points) and 11 s (bands at 41 k-points) on 4 vCPUs (Intel Xeon).", "r²SCAN+SOC single point with band energies (8 atoms, 64 k-points, with a search for the band edges over many further k-points): 4 s on 16 vCPUs (AMD EPYC).", "Together these used 13 vCPU-minutes.", "Of these, the runs added for a study of the band edges with spin–orbit coupling (methods run: r²SCAN, r²SCAN+SOC) used 3.1 vCPU-minutes.", "A calculation may also rest on runs that weren't added for it."]}}